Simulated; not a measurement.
{"formula": "Mg2Sn", "space_group": "Fm-3m", "property": "the elastic constants, and the bulk, shear and Young's moduli", "method": {"name": "small strains, starting from the crystal as relaxed in r²SCAN+D3", "program": "our DFT code", "run_in": "r²SCAN+D3", "as_run": ["Our DFT code strained the relaxed crystal, in r²SCAN+D3."], "in_general": "The cell is strained slightly along each independent direction, its atoms are relaxed, and the elastic constants are read from the stresses, in the ground state's own method and magnetic order. The moduli are Hill's means for a dense polycrystal at 0 K. They say how a perfect crystal gives at first, and nothing of when it yields or breaks. Our DFT code, VASP or ABINIT gives the forces and stresses, and our own scripts fit the constants to them. Outside our DFT code they also relax the atoms, and they correct VASP's stress for its cutoff."}, "notes": ["Our DFT code strained the relaxed crystal, in r²SCAN+D3."], "structure": {"cell": {"a": 6.716}, "sites": [["Mg", "8c", 0.25, 0.25, 0.25], ["Sn", "4a", 0, 0, 0]], "relaxed_in": "r²SCAN+D3", "starting_structure": "a measured one from the Crystallography Open Database"}, "values": {"bulk_modulus_in_GPa": 48, "shear_modulus_in_GPa": 38, "Young's_modulus_in_GPa": 90}, "notes_on_the_results": {"notes": ["Elastic constants in GPa (atoms relaxed under strains of about 1%): C₁₁ = 91.7, C₁₂ = 26.4, C₄₄ = 41.9.", "A polycrystal, by Hill's mean: bulk modulus 48.2 GPa, shear modulus 37.9 GPa, Young's modulus 90.1 GPa, Poisson's ratio 0.19."]}, "run_times": {"this_calculation": ["Our DFT code, r²SCAN+D3 relaxation in a fixed cell for the elastic constants, 2 runs (3 atoms, 16×16×16 k-mesh, 3 steps): 12 to 27 s each on 16 vCPUs (AMD EPYC)."]}}